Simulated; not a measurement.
{"formula": "BaTiO3", "space_group": "Pm-3m", "property": "the elastic constants, and the bulk, shear and Young's moduli", "method": {"name": "small strains, starting from the crystal as relaxed in AM05", "program": "VASP 6.6.1", "run_in": "AM05", "as_run": ["VASP strained the relaxed crystal, in AM05."], "in_general": "The cell is strained slightly along each independent direction, its atoms are relaxed, and the elastic constants are read from the stresses, in the ground state's own method and magnetic order. The moduli are Hill's means for a dense polycrystal at 0 K. They say how a perfect crystal gives at first, and nothing of when it yields or breaks. Our DFT code, VASP or ABINIT gives the forces and stresses, and our own scripts fit the constants to them. Outside our DFT code they also relax the atoms, and they correct VASP's stress for its cutoff."}, "notes": ["VASP strained the relaxed crystal, in AM05."], "values": {"bulk_modulus_in_GPa": 174, "shear_modulus_in_GPa": 114, "Young's_modulus_in_GPa": 281}, "structure": {"cell": {"a": 3.976}, "sites": [["Ba", "1a", 0, 0, 0], ["Ti", "1b", 0.5, 0.5, 0.5], ["O", "3c", 0, 0.5, 0.5]], "relaxed_in": "AM05", "starting_structure": "a calculated one from the Materials Project"}, "notes_on_the_results": {"notes": ["Elastic constants in GPa (atoms relaxed under strains of about 1%): C₁₁ = 308, C₁₂ = 107, C₄₄ = 125.", "A polycrystal, by Hill's mean: bulk modulus 174 GPa, shear modulus 114 GPa, Young's modulus 281 GPa, Poisson's ratio 0.23."]}, "run_times": {"this_calculation": ["The learned potential PET-OMat, finite-difference Hessian to precondition DFT's relaxation, 2 runs (5 atoms): 2 s each on 4 vCPUs (AMD EPYC).", "VASP, AM05 relaxation in a fixed cell for the elastic constants, 2 runs (5 atoms, 250 k-points, 1 step): 24 to 27 s each on 16 vCPUs.", "Together these used 14 vCPU-minutes."]}}